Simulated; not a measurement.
{"formula": "MnSnS2", "space_group": "R-3m", "property": "relaxed structure and formation energy", "method": {"name": "r²SCAN", "program": "dft", "known_error": "On magnetic metals in our tests, it missed measured formation enthalpies by 0.08 eV per atom and volumes by 2% on average. Its competing phases and elements may have used any of our builds. Put on one zero, their energies agreed within 0.13 meV per atom in nine of ten, but about one magnetic run in fifty ended in another state."}, "notes": ["A learned potential took the relaxation's first steps, and DFT finished it. No distortion of lower symmetry was looked for, except any that an order of spins or orbitals brings, so the crystal may be unstable against one.", "The values with spin–orbit coupling rest on a further run, with no atom moved and the spins started along c. All the others leave it out.", "The hull is built from a list of measured and predicted phases of these elements, in the same method. Most of those were relaxed by a learned potential and then loosely by DFT, which in a few left the potential's cell as it was.", "In our tests the cohesive energies of 22 transition metals missed by 0.4 eV per atom on average, and a compound carries its elements' errors in proportion.", "The states at the Fermi level are averaged over about 0.1 eV.", "Our list of phases has no other structure of this formula, so none was compared.", "Without a U, r²SCAN can turn an insulating sulfide or selenide with moments into a metal, as r²SCAN did GaV₄S₈ in our tests, though most such metals had no gap in HSE06 either.", "r²SCAN can give a metal moments that are too large, or that the real one lacks, and can choose the wrong order."], "values": {"formation_energy_eV_per_atom": -0.609, "energy_above_hull_meV_per_atom": 195, "cohesive_energy_eV_per_atom": 3.71, "band_gap_eV": 0.0, "states_at_fermi_level_per_eV_per_atom": 0.45, "unenhanced_sommerfeld_coefficient_mJ_per_K2_per_mol_of_atoms": 1.06, "density_g_per_cm3": 4.63, "volume_Å3_per_atom": 21.3, "magnetic_order": "ferromagnetic", "kind_of_order_is_decided_in_this_method": true, "net_moment_μB_per_formula_unit": 3.79, "formation_energy_with_spin_orbit_eV_per_atom": -0.606, "band_gap_with_spin_orbit_eV": 0.0, "states_at_fermi_level_with_spin_orbit_per_eV_per_atom": 0.45, "dimensions_of_bonding": 3, "is_polar": false, "nearest_neighbours_Å": {"Mn–S": 2.4, "Sn–S": 2.77}, "neighbours": {"Mn": "6 S at 2.40 Å [MnS₆ octahedron]", "Sn": "2 S at 2.77 Å (180° apart) and 6 Sn at 3.46 Å", "S": "3 Mn at 2.40 Å and 1 Sn at 2.77 Å"}, "shortest_distances_of_other_pairs_Å": {"Mn–Mn": 3.46}, "lowest_mixture_of_other_formulas": [{"formula": "MnS", "space_group": "F-43m", "share_of_atoms": 0.5, "formation_energy_eV_per_atom": -1.12, "structure_is_from": "the Materials Project"}, {"formula": "SnS", "space_group": "Pnma", "share_of_atoms": 0.5, "formation_energy_eV_per_atom": -0.488, "structure_is_from": "the Materials Project"}], "energy_above_that_mixture_meV_per_atom": 195}, "structure": {"cell": {"a": 3.46, "c": 24.651}, "sites": [["Mn", "3a", 0, 0, 0], ["Sn", "3b", 0, 0, 0.5], ["S", "6c", 0, 0, 0.3877]], "relaxed_in": "r²SCAN", "before_relaxation": {"source": "a calculated one from the Alexandria database", "space_group": "R-3m", "cell": {"a": 3.347, "c": 24.764}, "sites": [["Mn", "3a", 0, 0, 0], ["Sn", "3b", 0, 0, 0.5], ["S", "6c", 0, 0, 0.3856]]}}, "notes_on_the_results": {"notes": ["Through its 6 S, Mn shares edges with 6 Mn. That count leaves out Sn.", "The formation energy is relative to antiferromagnetic δ-Mn (lower in r²SCAN than its usual form), grey Sn and orthorhombic S₈.", "The MnS in the mixture lies 45 meV per atom below its usual form, which is in space group Fm-3m (COD 9008675)."]}, "run_times": {"relaxation_and_ground_state": ["The learned potential PET-OMat, first guess at the structure, which DFT may not use (4 atoms): 9 s on 4 vCPUs (AMD EPYC).", "r²SCAN single point, 12 runs (spin-polarised): from 6 s (4 atoms, 121 k-points) to 14 s (4 atoms, 1,600 k-points, light settings) on 4 vCPUs (AMD EPYC), summing to 2.0 min.", "r²SCAN single point, 11 runs (spin-polarised): from 8 s (8 atoms, 196 k-points, light settings) to 32 s (8 atoms, 1,568 k-points) on 16 vCPUs (AMD EPYC), summing to 3.0 min.", "r²SCAN relaxation (4 atoms, 578 k-points, spin-polarised, 6 steps): 20 s on 4 vCPUs (AMD EPYC).", "r²SCAN relaxation, 8 runs (spin-polarised): from 7 s (16 atoms, 121 k-points, 4 steps) to 46 s (8 atoms, 1,568 k-points, 5 steps) on 16 vCPUs (AMD EPYC), summing to 2.8 min.", "r²SCAN single point with band energies (4 atoms, 3,136 k-points, bands at 267 k-points, spin-polarised): 13 s on 16 vCPUs (AMD EPYC).", "r²SCAN single point with density of states (4 atoms, 2,000 k-points, spin-polarised): 13 s on 16 vCPUs (AMD EPYC).", "r²SCAN+SOC single point with density of states (4 atoms, 2,000 k-points): 21 s on 16 vCPUs (AMD EPYC).", "Together these used 1.9 vCPU-hours."]}}